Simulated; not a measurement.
{"formula": "BaMg2P2", "space_group": "P-3m1", "property": "point defect", "of": {"defect": "Mg on Ba's site"}, "method": {"name": "r²SCAN+rVV10 supercell at one k-point, searched from several starting structures in PBEsol, corrected for its size, and set against HSE06's band edges", "program": "VASP 6.6.1, with our DFT code for the band edges and the permittivity, and pydefect 0.10.1 for the correction", "known_error": "This sort of defect wasn't checked systematically, but donors' levels deeper than 0.1 eV were 0.4 eV from measured ones on average, and anion vacancies' 0.6 eV; formation energies were 0.5 eV off for Schottky and Frenkel pairs, nearly all in halides, and a like calculation of neutral oxygen vacancies was 0.8 eV off."}, "notes": ["Charges from +4 to −2 were calculated, in a supercell of 50 atoms whose images lie 10.7 Å apart. There, at one mean-value k-point, away from Γ, VASP relaxed 27 defect structures with PBEsol, and then, with r²SCAN+rVV10, the best at each charge that the defect held. A relaxation stops, often at its first step in the second functional, once it is predicted to gain under 4 meV more in the first or 8 meV in the second, and that gain is counted. One that runs out of steps may have up to 50 meV left. The size correction (after Kumagai and Oba) uses a static permittivity of 13.3 to 15.6 by axis.", "The remaining notes are on the crystal's structure and ground state.", "The gap in r²SCAN+rVV10 is typically 20 to 30% too narrow, by our tests."], "caution": "Some of these results are doubtful; see the notes after them.", "values": {"host_band_gap_eV": 1.79, "stable_charges": [2, 0], "further_charges_may_be_stable": true, "transition_levels": [{"charges": "+2/0", "above_valence_band_eV": 0.01, "below_conduction_band_eV": 1.77}], "formation_energy_with_fermi_level_at_valence_band_top_eV": {"+4": 1.74, "+3": 1.08, "+2": 0.88, "0": 0.9}, "formation_energy_with_fermi_level_in_mid_gap_eV": 0.9, "growth_for_these_energies": {"favours_the_defect": "most", "chemical_potentials_from_elements_at_0_K_eV": {"Mg": 0.0, "Ba": -1.61}, "in_equilibrium_with": ["solid Mg₃P₂ from the Materials Project"]}, "opposite_growth": {"chemical_potentials_from_elements_at_0_K_eV": {"Mg": -0.03, "Ba": -0.43}, "in_equilibrium_with": ["solid Ba₂MgP₂ from our own calculations"], "adds_to_formation_energy_eV": 1.2}}, "structure": {"cell": {"a": 4.354, "c": 7.581}, "sites": [["Ba", "1a", 0, 0, 0], ["Mg", "2d", "1/3", "2/3", 0.3772], ["P", "2d", "1/3", "2/3", 0.7231]], "relaxed_in": "r²SCAN+rVV10", "starting_structure": "a calculated one from the Materials Project"}, "ground_state": {"method": "r²SCAN+rVV10", "program": "our DFT code", "energy_above_hull_meV_per_atom": 0, "magnetic_order": "none"}, "notes_on_the_results": {"notes": ["Aligned by the mean electrostatic potential, HSE06's valence-band top lies 0.28 eV below r²SCAN+rVV10's, and its conduction-band bottom 0.11 eV above r²SCAN+rVV10's, whose gap is 1.40 eV with the supercell's settings. Unless it is said below, a deep level stays put while those edges move, so its depth changes by that edge's shift.", "The level (+2/0) takes more than one electron at once, and there the charge +1 lies at most 0.01 eV higher (which is what a free hole adds to the charge of 0), so the size of any negative U isn't known.", "At a charge of 0, it has 4 P at 2.75 to 3.36 Å and 5 Mg at 3.32 to 3.95 Å, where Ba had 6 P at 3.27 Å and 6 Mg at 3.81 Å (of which 1 Mg is now 4.28 Å away and 2 P are now 3.59 to 3.78 Å away), and lies 0.5 Å off the site. At a charge of +2, it has 5 P at 2.67 to 2.86 Å and 3 Mg at 3.30 to 3.40 Å, where Ba had 6 P at 3.27 Å and 6 Mg at 3.81 Å (of which 3 Mg are now 4.30 to 4.49 Å away and 1 P is now 4.04 Å away), and lies 0.7 Å off the site, and 2 P atoms have moved 1.1 to 1.2 Å towards the defect's site, and two P have formed a bond of 2.36 Å.", "That near the valence-band top, and at so high a charge, (+2/0) may not lie in the gap at all, given the error of the correction for the cell's size.", "Where this defect's charge is +4, +3 or +2, an atom has left its site, or a carrier lies some way off, so the defect has no clear centre. The size correction's point charge is then put at whichever of several places, among the defect's parts, makes the correction largest. One point charge describes so extended a defect only roughly, so those energies and their levels are less sure.", "At a charge of +4 and +3, where it isn't stable, the last carriers may be the band's own, which only so small a cell holds near the defect. The size correction reaches 1.5 eV, so the energy at a charge of +4 is less sure. The level (+2/0) lies inside r²SCAN's own valence band, and would leave the gap if it moved with that edge to HSE06's. An electron that might trap itself beside it wasn't sought. This Mg has no valence electron left to give once the defect's charge is 0, so at +2 the further holes are on the host's atoms. Only the nearest neighbours are listed, so longer bonds may be left out."]}, "run_times": {"this_property": ["Our DFT code, r²SCAN single point, 2 runs (5 atoms): 5 s (81 k-points) and 7 s (375 k-points) on 4 vCPUs (AMD EPYC).", "Our DFT code, r²SCAN single point with band energies, 4 runs (5 atoms): from 4 s (81 k-points, bands at 12 k-points) to 7 s (81 k-points, bands at 68 k-points) on 4 vCPUs (AMD EPYC), summing to 23 s.", "Our DFT code, HSE06 single point (5 atoms, 144 k-points): 18 s on 16 vCPUs (AMD EPYC).", "Our DFT code, r²SCAN DFPT Γ-point phonons, permittivity and Born charges with their ground state (5 atoms, 144 k-points, further k-points of its own for the field's response): 20 s on 16 vCPUs (AMD EPYC).", "pydefect, finite-size charge corrections, 34 runs: 2 to 3 s each on 4 vCPUs, summing to 79 s.", "Its runs, timed or not, include those on the perfect crystal, and any on an element, but not those behind its hull of competing phases."]}}